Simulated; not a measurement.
{"formula": "Ba2Cu3O4F2", "space_group": "I4/mmm", "property": "magnetic ordering temperature, exchange couplings and magnons", "method": {"name": "r²SCAN linear response, with a classical Monte Carlo", "program": "The DFT code and UppASD 6.0.2"}, "notes": ["These values belong to the calculated collinear order, which may well not be the real one, and another order would have others.", "The spins are turned slightly, with all the electrons free to relax, and the energy is mapped on E = −Σ J e·e over pairs of unit vectors, so a positive J favours parallel spins.", "The response leaves out the U with which the crystal was relaxed.", "The model leaves out anisotropy, which can hold a collinear order against a small gain.", "The Curie–Weiss temperature is much rougher than an ordering temperature, and can have the wrong sign where couplings compete.", "A coupling's neighbours are the number of such pairs that an atom of its first site has, on average.", "An element's sites are numbered as they come in the structure.", "The remaining notes are on the crystal's structure and ground state.", "In our tests on ten oxides and oxychlorides of divalent Cu, the gap in r²SCAN with a U missed measured ones by 0.4 eV on average, and was from 1.0 too narrow to 0.4 too wide.", "r²SCAN+U can choose the wrong magnetic order, or give one to a crystal that really has none."], "caution": "Some of these results are doubtful; see the notes after them.", "structure": {"cell": {"a": 5.478, "c": 10.694}, "sites": [["Ba", "4e", 0, 0, 0.3176], ["Cu", "2a", 0, 0, 0], ["Cu", "4c", 0, 0.5, 0], ["O", "8h", 0.2477, 0.2477, 0], ["F", "4d", 0, 0.5, 0.25]], "relaxed_in": "r²SCAN+U (U = 3 eV on Cu)", "starting_structure": "a calculated one from the Open Quantum Materials Database"}, "values": {"curie_temperature_K": null, "mean_field_temperature_K": null, "curie_weiss_temperature_K": -154, "model_keeps_the_order": false, "magnon_bandwidth_meV": null, "mean_spins_with_what_they_induce_μB": {"Cu1": 1.02, "Cu2": 0.68}, "chief_couplings": [{"pair": "Cu1–Cu2", "distance_Å": 2.74, "neighbours": 4, "spins": "half opposed", "J_meV": 5.4}, {"pair": "Cu2–Cu2", "distance_Å": 3.87, "neighbours": 4, "spins": "opposed", "J_meV": -23.7}, {"pair": "Cu2–Cu2", "distance_Å": 5.48, "neighbours": 4, "spins": "parallel", "J_meV": {"from": 5.5, "to": 8.2}}, {"pair": "Cu2–Cu2", "distance_Å": 7.75, "neighbours": 4, "spins": "parallel", "J_meV": -2.5}, {"pair": "Cu2–Cu2", "distance_Å": 8.66, "neighbours": 8, "spins": "opposed", "J_meV": -1.2}, {"pair": "Cu1–Cu1", "distance_Å": 5.48, "neighbours": 4, "spins": "parallel", "J_meV": -6.9}, {"pair": "Cu1–Cu1", "distance_Å": 6.6, "neighbours": 8, "spins": "parallel", "J_meV": 0.07}]}, "ground_state": {"method": "r²SCAN+U", "program": "dft", "energy_above_hull_meV_per_atom": 30, "magnetic_order": "ferrimagnetic", "kind_of_order_is_decided_in_this_method": false}, "notes_on_the_results": {"notes": ["In this calculation it is an insulator, with a gap of 0.35 eV. That is judged on a k-mesh, between whose points so narrow a gap may close.", "All of one atom's couplings add up to: Cu1 −26.5, Cu2 +123 meV. In such a sum each counts as positive where it favours this order. The model fades them out between 7 and 14 Å, and each sum is of the faded ones, though the chief couplings are given whole. In the model, parallel spins lie 62 meV per spin above this order, with the structure held.", "Cooled in UppASD, the model ends in a spiral or canted state, 9.2 meV per spin below this order. That gain is 19.9% of the cooled state's energy. In that state the Cu1–Cu2 pairs at 2.74 Å that are opposed in this order have a mean cosine of 0.00, and the Cu1–Cu1 pairs at 5.48 Å that are parallel in this order have a mean cosine of −1.00.", "In a classical Monte Carlo (UppASD) the cooled state orders at 248 K, against 477 K in mean field. Since that state isn't the collinear order that was calculated, neither of its temperatures is given as a value. Couplings from small turns may not hold so far from the calculated order, so they suggest only that turning some spins would lower it. In one direction its order has next to no stiffness, since its layers or chains are hardly coupled or since couplings cancel, and a lone layer or chain of such spins never quite orders. So the Monte Carlo's figure is only an estimate: the temperature at which the order spreads across the finite sample that was simulated, or across one of its layers. Whether and where the real crystal orders would depend on its anisotropy and on quantum fluctuations, which are left out. In a ferrimagnet the Curie–Weiss temperature describes only the susceptibility far above the transition, and says little about the transition itself.", "The response is on a k-mesh of 216 points, with a smearing of 0.05 eV.", "With the same couplings, quantum spins that all had one S would have mean-field and Curie–Weiss temperatures (S + 1)/S times as large as these classical ones. But the model's moments differ in size, and if the real spins do too, no such factor holds.", "On Cu, r²SCAN's magnons are probably too high, as Sr₂CuO₂Cl₂'s are by nearly half.", "The remaining notes are on the crystal's structure and ground state.", "The magnetic order is undecided, since the lowest states are too close to rank with confidence."]}, "run_times": {"this_property": ["r²SCAN single point (11 atoms, 96 k-points, spin-polarised, light settings): 56 s on 4 vCPUs (AMD EPYC).", "r²SCAN single point with exchange couplings (11 atoms, 6×6×6 k-mesh, spin-polarised): 1.9 min on 16 vCPUs (Intel Xeon).", "UppASD, classical Heisenberg Monte Carlo temperature scan with the model's ground state (3 spins and 335 couplings per cell, supercells of some thousands of spins): 5.2 min on 2 vCPUs (AMD EPYC).", "Together these used 45 vCPU-minutes."]}}